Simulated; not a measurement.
{"formula": "MnP4O11", "space_group": "P-1", "property": "Bader charges", "method": {"name": "r²SCAN+U (U = 1.7 eV on Mn), with Bader's analysis of the density", "program": "our DFT code", "known_error": "In our tests on over 100 crystals, our DFT code's and VASP's mean charges of an element differed by 0.01 e in the median, and by about 0.3 e at most, in perchlorates, where our DFT code's match a calculation with all the electrons."}, "notes": ["Sites are numbered by element in the order of the structure's list, and are given only where an element's atoms differ by 0.05 e or more.", "A Bader charge is not an oxidation state: in a salt it's usually smaller, and in an alloy it also counts how the atoms share the space.", "Our own script averages the atoms' charges, and gives any maximum of the density on a bond between two like atoms of a non-metal or metalloid to those atoms.", "The remaining notes are on the crystal's structure and ground state.", "In our tests on oxides of divalent Mn or Ni, the gap in r²SCAN with a U was mostly too narrow, by up to 1.8 eV.", "r²SCAN+U can choose the wrong magnetic order, or give one to a crystal that really has none."], "caution": "The crystal's structure or ground state is in some doubt; see the notes after the results.", "values": {"mean_charges_e": {"Mn": 1.66, "P": 3.88, "O": -1.56}, "charges_of_unlike_sites_e": {"O1": -1.52, "O2": -1.53, "O3": -1.54, "O4": -1.59, "O5": -1.59, "O6": -1.61, "O7": -1.53, "O8": -1.61, "O9": -1.52, "O10": -1.54, "O11": -1.52, "O12": -1.6, "O13": -1.61, "O14": -1.53, "O15": -1.54, "O16": -1.6, "O17": -1.54, "O18": -1.53, "O19": -1.6, "O20": -1.6, "O21": -1.52, "O22": -1.6}, "mean_basin_volumes_Å3": {"Mn": 10.2, "P": 2.9, "O": 16.7}}, "structure": {"cell": {"a": 9.302, "b": 9.344, "c": 10.799, "alpha": 108.8, "beta": 108.62, "gamma": 90.41}, "sites": [["Mn", "2i", 0.2245, 0.2664, 0.4933], ["Mn", "2i", 0.2556, 0.7671, 0.0214], ["P", "2i", 0.0868, 0.4454, 0.7501], ["P", "2i", 0.1022, 0.2339, 0.9119], ["P", "2i", 0.1055, 0.9114, 0.768], ["P", "2i", 0.2344, 0.5807, 0.3919], ["P", "2i", 0.261, 0.9161, 0.5608], ["P", "2i", 0.4139, 0.0955, 0.2802], ["P", "2i", 0.4327, 0.245, 0.0777], ["P", "2i", 0.4447, 0.5764, 0.2355], ["O", "2i", 0.0277, 0.7542, 0.0394], ["O", "2i", 0.0469, 0.1776, 0.2969], ["O", "2i", 0.0785, 0.335, 0.6138], ["O", "2i", 0.0899, 0.5365, 0.2559], ["O", "2i", 0.0929, 0.0905, 0.7833], ["O", "2i", 0.1422, 0.3677, 0.8688], ["O", "2i", 0.1773, 0.5967, 0.8141], ["O", "2i", 0.1909, 0.8642, 0.654], ["O", "2i", 0.1893, 0.03, 0.5037], ["O", "2i", 0.2134, 0.9143, 0.9032], ["O", "2i", 0.2297, 0.5131, 0.4954], ["O", "2i", 0.2525, 0.2397, 0.0367], ["O", "2i", 0.2584, 0.7614, 0.4427], ["O", "2i", 0.2967, 0.9625, 0.2013], ["O", "2i", 0.3225, 0.6074, 0.124], ["O", "2i", 0.3688, 0.5345, 0.3375], ["O", "2i", 0.388, 0.2316, 0.384], ["O", "2i", 0.4147, 0.3171, 0.6804], ["O", "2i", 0.4336, 0.9698, 0.6467], ["O", "2i", 0.4756, 0.1483, 0.1745], ["O", "2i", 0.4915, 0.1966, 0.9621], ["O", "2i", 0.4975, 0.4121, 0.1751]], "relaxed_in": "r²SCAN+U (U = 1.7 eV on Mn)", "starting_structure": "a measured one from the Crystallography Open Database"}, "ground_state": {"method": "r²SCAN+U", "program": "our DFT code", "energy_above_hull_meV_per_atom": 5, "magnetic_order": "ferrimagnetic", "kind_of_order_is_decided_in_this_method": false}, "notes_on_the_results": {"notes": ["The remaining notes are on the crystal's structure and ground state.", "The crystal lies 5 meV per atom above another structure of this formula, a measured one (COD 8104075) in space group P2_1/c.", "The magnetic order is undecided, since the lowest states are too close to rank with confidence. Its opposed Mn moments are equal, as in an antiferromagnet, and it counts as ferrimagnetic only because no symmetry relates their sites."]}, "run_times": {"this_property": ["Our DFT code, r²SCAN+U single point with Bader charges (64 atoms, 48 k-points, spin-polarised): 2.6 min on 16 vCPUs (AMD EPYC)."]}}